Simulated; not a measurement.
{"case": "Bi in place of Ge or Si at the interface of Si₀.₅Ge₀.₅ on Si(110)", "method": "The results below are calculated by density functional theory, and not measured. Each follows the name of its functional. The learned potential PET-MAD relaxed 187 starting structures. From its lowest and displacements of the best, r²SCAN in our DFT code (PAW, 500 eV, Gaussian smearing of 0.1 eV) relaxed 25 to 0.02 eV/Å on a shifted 3×3 k-mesh, and gave the listed sites' values on 7×7. The cell keeps the clean superlattice's size. HSE06, also in our DFT code, ran on the whole cell at r²SCAN's structures. Its value is its difference from r²SCAN on 2×2, added to r²SCAN's. Taking that on 2×2 with another shift instead moves the energies and shifts that are given by up to 0.01 eV. Band edges are the bulk crystal's in the same functional, placed in the cell by the potential at its atoms. For the lower density, only each region's lowest site, and any undistorted rival of a distorted one, were relaxed again by r²SCAN in a wider cell, with spin where they had it and values on 3×4. The meshes leave a change of under about 0.03 eV between the densities unresolved. A site has spin only where a moment is given. Nothing has spin–orbit coupling.", "check_against_measurements": "Eight partition energies, of B, P and As between Si or Ge and SiGe and of Be and Zn at junctions on GaAs and InP, were compared with values worked out from measured concentrations, after scaling to the measured alloy where that differed. r²SCAN had the preferred side right in all eight and missed them by 0.05 eV (root mean square), and HSE06 by 0.07 eV, against 0.12 eV for guessing no preference. Arsenic was tested only against Ge, and the values on Si are means over two ordered alloys, of which that with 25% Ge gave P no preference. No measurement tested the segregation energies to the interface itself, the shifts, the offsets, any interstitial, any other dopant or host, or any other sort of junction.", "numerical_checks": "In 13 cases at such junctions, r²SCAN single points in VASP came within 0.02 eV of our DFT code's for one segregation energy each and any shift, and a finer k-mesh moved those by up to 0.02 eV. A longer search found no lower site for that energy. In eight more, with Li, Na, Cu, Br, Tl, Pb, Sc and Cd, r²SCAN in VASP came within 0.03 eV.", "limits": "This is one ordered interface at 0 K, with one dopant atom in each cell. It has no steps, dislocations, vacancies, clusters or second phases, which can dominate a real sample, and nothing tests whether so much of the dopant would dissolve.", "interface": "Calculated figures here are r²SCAN's, unless another method is named. The cell is a coherent (110) superlattice of 27 Å of Si and 28 Å of Si₀.₅Ge₀.₅, in the diamond structure, at r²SCAN's lattice constant of Si (a = 5.444 Å). The Si₀.₅Ge₀.₅ is compressed by 1.9% in the plane. The Si₀.₅Ge₀.₅ is an ordered stand-in for the random alloy, in which every atom has two Ge and two Si neighbours. The atoms and the period were relaxed in r²SCAN from the ideal lattice's sites. No intermixed or stepped interface was tried, and there are no dislocations.", "definitions": "The segregation energy is that of the cell with Bi on the lowest site found at the interface, less that with it on the lowest found in one side's interior, both in place of Ge or Si. It is negative where the dopant prefers the interface, which reaches from about 5.0 Å under the boundary to 3.9 Å over it. The boundary is the height at which Si, below, meets Si₀.₅Ge₀.₅. The energies in sites count from that lowest site at the interface. Every cell is neutral and has one dopant, so in an interior too the dopants form a sheet. Its carriers can pass to the other side, 1 to 2 nm away, so that reference isn't a bulk crystal's at a set Fermi level. The shift is the rise that the dopant gives to the bands of Si₀.₅Ge₀.₅ against those of Si, from the electrostatic potential at each side's deep atoms, followed along its slope to the boundary. Only one of the cell's two interfaces is doped. An offset is the edge of Si₀.₅Ge₀.₅ less that of Si. Bi was also tried as an interstitial, with DFT only where the potential put that near the lowest. Sites that replace different atoms are compared at the chemical potentials that the crystals Si and SiGe set.", "warnings": ["The alloy is one ordered arrangement. In r²SCAN two such alloys on Si departed from a steady trend with Ge by about 0.1 eV in the conduction offset and 0.06 eV in donors' energies, so smaller values needn't have a random alloy's sign."], "dopant_density_in_1e14_per_cm2": 1.19, "segregation_energy_eV": {"from the interior of Si": {"r2SCAN": 0.01, "HSE06": 0.01}, "from the interior of Si₀.₅Ge₀.₅": {"r2SCAN": -0.02, "HSE06": -0.02}}, "band_offset_shift_eV": {"r2SCAN": null, "HSE06": null}, "lowest_site_at_the_interface": {"relaxed_in": "r2SCAN", "place": "the first atomic layer of Si₀.₅Ge₀.₅", "sort": "in place of Ge", "height_over_the_boundary_A": 1.0, "neighbours": "2 Si at 2.62 to 2.64 Å and 2 Ge at 2.66 to 2.68 Å", "replaces_atom": 117}, "partition_energy_eV": {"inside Si₀.₅Ge₀.₅ less inside Si": {"r2SCAN": 0.03, "HSE06": 0.03}}, "band_offsets_eV": {"r2SCAN": {"clean": {"valence": 0.4, "conduction": -0.02}}, "HSE06": {"clean": {"valence": 0.43, "conduction": -0.05}}}, "at_a_lower_density_in_r2SCAN": {"dopant_density_in_1e14_per_cm2": 0.6, "segregation_energy_eV": {"from the interior of Si": -0.02, "from the interior of Si₀.₅Ge₀.₅": 0.0}, "band_offset_shift_eV": null, "neighbours_at_the_interface": "2 Si at 2.62 to 2.63 Å and 2 Ge at 2.65 to 2.67 Å"}, "sites": [{"relaxed_in": "r2SCAN", "place": "the interior of Si", "sort": "in place of Si", "height_over_the_boundary_A": -14.4, "neighbours": "4 Si at 2.64 Å", "replaces_atom": 49, "counts_as_the_interface": false, "energy_eV": {"r2SCAN": -0.01, "HSE06": -0.01}}, {"relaxed_in": "r2SCAN", "place": "the fifth atomic layer of Si", "sort": "in place of Si", "height_over_the_boundary_A": -8.7, "neighbours": "4 Si at 2.63 to 2.64 Å", "replaces_atom": 73, "counts_as_the_interface": false, "energy_eV": {"r2SCAN": 0.0}}, {"relaxed_in": "r2SCAN", "place": "the third atomic layer of Si", "sort": "in place of Si", "height_over_the_boundary_A": -4.8, "neighbours": "4 Si at 2.64 Å", "replaces_atom": 89, "counts_as_the_interface": true, "energy_eV": {"r2SCAN": 0.01, "HSE06": 0.01}, "band_offset_shift_eV": {"r2SCAN": null, "HSE06": null}}, {"relaxed_in": "r2SCAN", "place": "the second atomic layer of Si", "sort": "in place of Si", "height_over_the_boundary_A": -2.9, "neighbours": "4 Si at 2.63 to 2.64 Å", "replaces_atom": 97, "counts_as_the_interface": true, "energy_eV": {"r2SCAN": 0.02}, "band_offset_shift_eV": {"r2SCAN": null}}, {"relaxed_in": "r2SCAN", "place": "the first atomic layer of Si", "sort": "in place of Si", "height_over_the_boundary_A": -1.0, "neighbours": "3 Si at 2.63 to 2.64 Å and 1 Ge at 2.68 Å", "replaces_atom": 105, "counts_as_the_interface": true, "energy_eV": {"r2SCAN": 0.03}, "band_offset_shift_eV": {"r2SCAN": null}}, {"relaxed_in": "r2SCAN", "place": "the first atomic layer of Si₀.₅Ge₀.₅", "sort": "in place of Ge", "height_over_the_boundary_A": 1.0, "neighbours": "2 Si at 2.62 to 2.64 Å and 2 Ge at 2.66 to 2.68 Å", "replaces_atom": 117, "counts_as_the_interface": true, "energy_eV": {"r2SCAN": 0.0, "HSE06": 0.0}, "band_offset_shift_eV": {"r2SCAN": null, "HSE06": null}}, {"relaxed_in": "r2SCAN", "place": "the second atomic layer of Si₀.₅Ge₀.₅", "sort": "in place of Ge", "height_over_the_boundary_A": 3.0, "neighbours": "2 Si at 2.62 to 2.64 Å and 2 Ge at 2.66 to 2.68 Å", "replaces_atom": 125, "counts_as_the_interface": true, "energy_eV": {"r2SCAN": 0.01}, "band_offset_shift_eV": {"r2SCAN": null}}, {"relaxed_in": "r2SCAN", "place": "the interior of Si₀.₅Ge₀.₅", "sort": "in place of Ge", "height_over_the_boundary_A": 12.9, "neighbours": "2 Si at 2.61 to 2.64 Å and 2 Ge at 2.65 to 2.68 Å", "replaces_atom": 163, "counts_as_the_interface": false, "energy_eV": {"r2SCAN": 0.02, "HSE06": 0.02}}, {"relaxed_in": "r2SCAN", "place": "the interior of Si₀.₅Ge₀.₅", "sort": "in place of Si", "height_over_the_boundary_A": 12.9, "neighbours": "2 Si at 2.61 to 2.64 Å and 2 Ge at 2.65 to 2.68 Å", "replaces_atom": 161, "counts_as_the_interface": false, "energy_eV": {"r2SCAN": 0.05}}], "change_in_an_electrons_potential_energy": {"about": "In r²SCAN, with the dopant on that lowest site: the median over the other atoms in slices of 4 Å, against the deep atoms of Si.", "height_over_the_boundary_A": [-25, -21, -17, -13, -10, -6, -2, 2, 6, 10, 14, 18, 22, 26], "eV": [0.02, 0.03, 0.02, 0.01, -0.03, -0.09, -0.24, -0.31, -0.18, -0.1, -0.05, -0.02, 0.0, 0.01]}, "why_null": ["For r²SCAN's shift, HSE06's shift, the lower density's shift and a shift in sites: the doped cell has a partly filled band or bent bands, so that the shift depends on where it's read."], "structures": {"about": "Cartesian positions in Å, both relaxed in r²SCAN. The doped one has the lowest site at the interface, and began from PET-MAD's relaxed structure. Atoms count from 1.", "cell": [[9.4299, 0.0, 0.0], [3.1433, 8.8906, 0.0], [0.0, 0.0, 54.6687]], "boundary_z": 26.69, "clean": ["Si -0.005 0.027 0.717", "Si 6.281 4.472 0.716", "Si 7.075 6.684 0.699", "Si 0.789 2.239 0.699", "Si 7.074 -0.026 0.715", "Si 3.931 4.419 0.716", "Si 3.139 2.206 0.699", "Si 9.425 6.651 0.699", "Si 3.927 7.781 2.624", "Si 7.071 3.336 2.623", "Si 6.283 7.784 2.625", "Si 9.427 3.339 2.625", "Si 6.286 1.110 2.623", "Si 3.143 5.555 2.623", "Si 3.930 1.107 2.626", "Si 10.217 5.553 2.626", "Si 3.141 2.226 4.546", "Si 9.428 6.671 4.546", "Si 7.071 6.665 4.545", "Si 0.784 2.220 4.545", "Si 7.072 0.003 4.551", "Si 3.928 4.448 4.551", "Si -0.001 -0.003 4.551", "Si 6.285 4.442 4.551", "Si 3.927 1.112 6.471", "Si 10.214 5.557 6.471", "Si 6.286 7.778 6.470", "Si 9.429 3.333 6.471", "Si 3.928 7.778 6.476", "Si 7.072 3.333 6.476", "Si 6.284 1.112 6.475", "Si 3.141 5.557 6.475", "Si -0.002 0.000 8.399", "Si 6.285 4.446 8.399", "Si 7.071 6.668 8.397", "Si 0.784 2.223 8.398", "Si 7.070 -0.001 8.399", "Si 3.927 4.445 8.399", "Si 3.141 2.222 8.397", "Si 9.428 6.667 8.398", "Si 3.927 7.779 10.324", "Si 7.070 3.335 10.324", "Si 6.284 7.779 10.323", "Si 9.428 3.334 10.323", "Si 6.285 1.111 10.324", "Si 3.142 5.556 10.324", "Si 3.927 1.111 10.323", "Si 10.214 5.556 10.323", "Si 3.141 2.222 12.249", "Si 9.427 6.668 12.248", "Si 7.070 6.668 12.249", "Si 0.783 2.223 12.249", "Si 7.070 0.000 12.249", "Si 3.926 4.445 12.250", "Si -0.002 0.000 12.249", "Si 6.284 4.445 12.250", "Si 3.927 1.112 14.175", "Si 10.213 5.557 14.175", "Si 6.284 7.780 14.175", "Si 9.428 3.334 14.175", "Si 3.927 7.779 14.174", "Si 7.070 3.334 14.174", "Si 6.285 1.111 14.174", "Si 3.141 5.557 14.175", "Si -0.002 0.000 16.099", "Si 6.284 4.445 16.099", "Si 7.070 6.668 16.100", "Si 0.784 2.223 16.100", "Si 7.071 0.000 16.099", "Si 3.927 4.446 16.100", "Si 3.141 2.223 16.100", "Si 9.428 6.668 16.100", "Si 3.928 7.780 18.024", "Si 7.071 3.335 18.024", "Si 6.285 7.779 18.025", "Si 9.429 3.334 18.026", "Si 6.284 1.112 18.024", "Si 3.141 5.557 18.025", "Si 3.927 1.112 18.025", "Si 10.214 5.557 18.026", "Si 3.142 2.222 19.952", "Si 9.428 6.667 19.952", "Si 7.070 6.670 19.952", "Si 0.784 2.225 19.953", "Si 7.071 -0.001 19.948", "Si 3.928 4.444 19.948", "Si -0.002 0.002 19.948", "Si 6.285 4.447 19.947", "Si 3.931 1.111 21.878", "Si 10.218 5.557 21.878", "Si 6.282 7.781 21.878", "Si 9.425 3.336 21.878", "Si 3.924 7.781 21.872", "Si 7.068 3.335 21.872", "Si 6.287 1.111 21.872", "Si 3.145 5.556 21.871", "Si -0.001 0.000 23.800", "Si 6.286 4.444 23.800", "Si 7.075 6.664 23.797", "Si 0.789 2.219 23.797", "Si 7.069 0.002 23.800", "Si 3.926 4.448 23.799", "Si 3.139 2.228 23.797", "Si 9.426 6.672 23.798", "Si 3.951 7.768 25.707", "Si 7.095 3.322 25.707", "Si 6.302 7.777 25.722", "Si 9.446 3.332 25.723", "Si 6.261 1.124 25.707", "Si 3.118 5.570 25.707", "Si 3.910 1.114 25.724", "Si 10.197 5.559 25.725", "Si 3.135 2.179 27.680", "Si 9.421 6.624 27.680", "Si 7.078 6.714 27.679", "Si 0.792 2.268 27.680", "Ge 7.046 -0.019 27.652", "Ge 3.903 4.426 27.652", "Ge 0.027 0.020 27.653", "Ge 6.314 4.465 27.653", "Si 3.910 1.106 29.634", "Si 10.197 5.550 29.634", "Si 6.304 7.786 29.634", "Si 9.448 3.340 29.634", "Ge 3.934 7.807 29.676", "Ge 7.077 3.361 29.676", "Ge 6.281 1.085 29.675", "Ge 3.138 5.530 29.675", "Si -0.010 -0.020 31.660", "Si 6.276 4.426 31.659", "Ge 7.048 6.665 31.608", "Ge 0.762 2.220 31.610", "Si 7.082 0.020 31.659", "Si 3.939 4.466 31.659", "Ge 3.168 2.227 31.609", "Ge 9.454 6.671 31.609", "Si 3.911 7.775 33.597", "Si 7.055 3.330 33.596", "Ge 6.280 7.756 33.635", "Ge 9.424 3.311 33.637", "Si 6.305 1.117 33.596", "Si 3.161 5.562 33.596", "Ge 3.936 1.135 33.636", "Ge 10.222 5.581 33.636", "Si 3.133 2.206 35.616", "Si 9.420 6.652 35.617", "Si 7.083 6.686 35.616", "Si 0.796 2.240 35.617", "Ge 7.048 0.000 35.573", "Ge 3.906 4.445 35.572", "Ge 0.024 0.000 35.573", "Ge 6.311 4.446 35.573", "Si 3.911 1.108 37.553", "Si 10.198 5.553 37.553", "Si 6.305 7.785 37.554", "Si 9.449 3.340 37.554", "Ge 3.936 7.802 37.600", "Ge 7.080 3.358 37.599", "Ge 6.280 1.089 37.600", "Ge 3.137 5.533 37.599", "Si -0.010 -0.015 39.578", "Si 6.277 4.431 39.577", "Ge 7.048 6.670 39.532", "Ge 0.762 2.225 39.533", "Si 7.083 0.016 39.578", "Si 3.940 4.462 39.578", "Ge 3.167 2.223 39.532", "Ge 9.453 6.668 39.531", "Si 3.911 7.776 41.514", "Si 7.054 3.331 41.514", "Ge 6.280 7.758 41.561", "Ge 9.423 3.313 41.561", "Si 6.305 1.116 41.515", "Si 3.162 5.562 41.514", "Ge 3.937 1.135 41.560", "Ge 10.223 5.581 41.559", "Si 3.133 2.208 43.538", "Si 9.419 6.652 43.538", "Si 7.083 6.684 43.539", "Si 0.796 2.239 43.538", "Ge 7.048 0.001 43.494", "Ge 3.905 4.447 43.493", "Ge 0.024 0.000 43.492", "Ge 6.310 4.445 43.492", "Si 3.909 1.107 45.475", "Si 10.197 5.552 45.475", "Si 6.306 7.783 45.476", "Si 9.450 3.338 45.477", "Ge 3.938 7.803 45.519", "Ge 7.081 3.358 45.519", "Ge 6.278 1.091 45.519", "Ge 3.135 5.535 45.519", "Si -0.011 -0.015 47.496", "Si 6.276 4.430 47.496", "Ge 7.049 6.669 47.456", "Ge 0.761 2.224 47.457", "Si 7.082 0.015 47.495", "Si 3.939 4.460 47.495", "Ge 3.167 2.221 47.456", "Ge 9.455 6.666 47.455", "Si 3.907 7.776 49.432", "Si 7.051 3.331 49.432", "Ge 6.276 7.758 49.482", "Ge 9.419 3.314 49.483", "Si 6.309 1.114 49.433", "Si 3.166 5.559 49.433", "Ge 3.941 1.134 49.483", "Ge 10.228 5.580 49.483", "Si 3.131 2.207 51.458", "Si 9.417 6.652 51.458", "Si 7.083 6.683 51.457", "Si 0.797 2.238 51.458", "Ge 7.046 0.003 51.416", "Ge 3.902 4.449 51.417", "Ge 0.027 -0.004 51.415", "Ge 6.313 4.441 51.415", "Si 3.885 1.119 53.412", "Si 10.172 5.564 53.412", "Si 6.331 7.771 53.412", "Si 9.474 3.326 53.412", "Ge 3.956 7.799 53.439", "Ge 7.099 3.354 53.439", "Ge 6.260 1.093 53.438", "Ge 3.116 5.539 53.439"], "doped": ["Si -0.021 0.004 0.711", "Si 6.266 4.450 0.711", "Si 7.059 6.662 0.694", "Si 0.773 2.216 0.694", "Si 7.059 -0.049 0.711", "Si 3.916 4.396 0.711", "Si 3.122 2.184 0.694", "Si 9.409 6.630 0.694", "Si 3.912 7.758 2.615", "Si 7.056 3.313 2.615", "Si 6.267 7.762 2.617", "Si 9.410 3.317 2.617", "Si 6.270 1.088 2.615", "Si 3.127 5.533 2.615", "Si 3.915 1.084 2.617", "Si 10.202 5.530 2.617", "Si 3.127 2.205 4.534", "Si 9.413 6.650 4.534", "Si 7.056 6.642 4.534", "Si 0.770 2.197 4.534", "Si 7.057 -0.020 4.539", "Si 3.913 4.426 4.539", "Si -0.017 -0.024 4.539", "Si 6.270 4.421 4.539", "Si 3.913 1.090 6.455", "Si 10.200 5.535 6.455", "Si 6.271 7.758 6.455", "Si 9.414 3.312 6.455", "Si 3.914 7.757 6.460", "Si 7.058 3.311 6.460", "Si 6.270 1.091 6.459", "Si 3.126 5.536 6.460", "Si -0.016 -0.020 8.380", "Si 6.271 4.426 8.380", "Si 7.058 6.647 8.378", "Si 0.771 2.202 8.378", "Si 7.057 -0.022 8.379", "Si 3.914 4.423 8.380", "Si 3.127 2.202 8.378", "Si 9.414 6.647 8.378", "Si 3.915 7.758 10.301", "Si 7.058 3.313 10.301", "Si 6.272 7.759 10.300", "Si 9.415 3.314 10.300", "Si 6.271 1.091 10.299", "Si 3.128 5.536 10.301", "Si 3.915 1.090 10.300", "Si 10.202 5.535 10.300", "Si 3.129 2.203 12.221", "Si 9.416 6.648 12.221", "Si 7.059 6.647 12.221", "Si 0.772 2.202 12.221", "Si 7.059 -0.021 12.219", "Si 3.916 4.425 12.222", "Si -0.014 -0.020 12.222", "Si 6.272 4.426 12.222", "Si 3.917 1.092 14.143", "Si 10.203 5.536 14.143", "Si 6.274 7.761 14.143", "Si 9.417 3.315 14.143", "Si 3.917 7.759 14.143", "Si 7.060 3.314 14.142", "Si 6.273 1.093 14.139", "Si 3.130 5.538 14.144", "Si -0.012 -0.018 16.064", "Si 6.275 4.428 16.064", "Si 7.062 6.649 16.064", "Si 0.775 2.203 16.064", "Si 7.062 -0.020 16.058", "Si 3.918 4.426 16.066", "Si 3.131 2.205 16.064", "Si 9.418 6.650 16.065", "Si 3.921 7.761 17.986", "Si 7.063 3.316 17.984", "Si 6.277 7.762 17.986", "Si 9.420 3.316 17.986", "Si 6.275 1.095 17.974", "Si 3.132 5.540 17.987", "Si 3.918 1.093 17.986", "Si 10.205 5.538 17.987", "Si 3.133 2.208 19.908", "Si 9.421 6.650 19.910", "Si 7.064 6.652 19.909", "Si 0.776 2.206 19.910", "Si 7.066 -0.021 19.887", "Si 3.921 4.427 19.905", "Si -0.009 -0.016 19.905", "Si 6.275 4.431 19.903", "Si 3.922 1.098 21.830", "Si 10.215 5.536 21.832", "Si 6.276 7.772 21.827", "Si 9.411 3.321 21.828", "Si 3.920 7.757 21.826", "Si 7.059 3.320 21.825", "Si 6.279 1.096 21.801", "Si 3.140 5.536 21.831", "Si 0.000 -0.024 23.752", "Si 6.279 4.448 23.743", "Si 7.080 6.657 23.736", "Si 0.772 2.194 23.737", "Si 7.071 -0.026 23.710", "Si 3.919 4.432 23.762", "Si 3.117 2.217 23.743", "Si 9.425 6.648 23.751", "Si 3.977 7.728 25.641", "Si 7.094 3.354 25.654", "Si 6.323 7.746 25.678", "Si 9.444 3.288 25.677", "Si 6.184 1.212 25.484", "Si 3.119 5.543 25.678", "Si 3.860 1.107 25.675", "Si 10.200 5.508 25.665", "Si 3.147 2.168 27.663", "Si 9.349 6.386 27.667", "Si 7.040 6.683 27.664", "Si 0.814 2.290 27.664", "Bi 7.043 -0.020 27.650", "Ge 3.893 4.413 27.635", "Ge 0.273 -0.007 27.640", "Ge 6.296 4.434 27.633", "Si 3.849 1.099 29.652", "Si 10.195 5.496 29.666", "Si 6.328 7.751 29.651", "Si 9.449 3.291 29.652", "Ge 3.960 7.764 29.715", "Ge 7.080 3.401 29.693", "Ge 6.193 1.178 29.890", "Ge 3.135 5.498 29.673", "Si -0.013 -0.048 31.685", "Si 6.264 4.425 31.689", "Ge 7.048 6.657 31.646", "Ge 0.736 2.193 31.646", "Si 7.082 -0.015 31.735", "Si 3.926 4.449 31.670", "Ge 3.139 2.214 31.638", "Ge 9.450 6.641 31.630", "Si 3.899 7.748 33.622", "Si 7.036 3.313 33.620", "Ge 6.268 7.744 33.667", "Ge 9.401 3.293 33.667", "Si 6.293 1.097 33.650", "Si 3.154 5.536 33.614", "Ge 3.923 1.120 33.662", "Ge 10.217 5.556 33.662", "Si 3.117 2.187 35.641", "Si 9.406 6.628 35.640", "Si 7.070 6.665 35.641", "Si 0.781 2.218 35.640", "Ge 7.034 -0.023 35.619", "Ge 3.890 4.424 35.596", "Ge 0.010 -0.021 35.597", "Ge 6.295 4.427 35.598", "Si 3.894 1.086 37.577", "Si 10.181 5.530 37.576", "Si 6.292 7.762 37.576", "Si 9.434 3.316 37.576", "Ge 3.924 7.780 37.622", "Ge 7.066 3.336 37.622", "Ge 6.261 1.070 37.635", "Ge 3.119 5.514 37.620", "Si -0.026 -0.038 39.598", "Si 6.260 4.408 39.597", "Ge 7.033 6.646 39.554", "Ge 0.745 2.200 39.554", "Si 7.068 -0.006 39.605", "Si 3.924 4.440 39.595", "Ge 3.150 2.202 39.553", "Ge 9.438 6.646 39.553", "Si 3.894 7.753 41.532", "Si 7.036 3.308 41.532", "Ge 6.261 7.736 41.577", "Ge 9.404 3.290 41.577", "Si 6.289 1.094 41.536", "Si 3.146 5.539 41.531", "Ge 3.921 1.112 41.577", "Ge 10.208 5.556 41.577", "Si 3.115 2.184 43.552", "Si 9.402 6.629 43.552", "Si 7.066 6.662 43.552", "Si 0.779 2.217 43.552", "Ge 7.032 -0.023 43.510", "Ge 3.888 4.423 43.507", "Ge 0.007 -0.022 43.507", "Ge 6.293 4.424 43.508", "Si 3.892 1.085 45.488", "Si 10.178 5.530 45.488", "Si 6.289 7.761 45.488", "Si 9.432 3.316 45.488", "Ge 3.922 7.779 45.530", "Ge 7.065 3.334 45.530", "Ge 6.260 1.068 45.532", "Ge 3.116 5.513 45.529", "Si -0.028 -0.038 47.503", "Si 6.258 4.407 47.503", "Ge 7.031 6.646 47.465", "Ge 0.744 2.200 47.465", "Si 7.066 -0.007 47.504", "Si 3.923 4.439 47.503", "Ge 3.150 2.200 47.465", "Ge 9.437 6.646 47.465", "Si 3.889 7.754 49.438", "Si 7.032 3.308 49.438", "Ge 6.257 7.736 49.487", "Ge 9.400 3.291 49.487", "Si 6.292 1.092 49.438", "Si 3.149 5.537 49.438", "Ge 3.924 1.110 49.487", "Ge 10.211 5.555 49.487", "Si 3.114 2.185 51.459", "Si 9.401 6.630 51.459", "Si 7.067 6.661 51.459", "Si 0.780 2.216 51.459", "Ge 7.028 -0.020 51.418", "Ge 3.885 4.426 51.418", "Ge 0.009 -0.025 51.418", "Ge 6.296 4.420 51.418", "Si 3.868 1.096 53.410", "Si 10.154 5.542 53.410", "Si 6.314 7.750 53.410", "Si 9.457 3.304 53.410", "Ge 3.940 7.775 53.437", "Ge 7.083 3.330 53.437", "Ge 6.242 1.071 53.437", "Ge 3.098 5.516 53.437"]}, "run_times": ["r²SCAN relaxation in our DFT code, 26 runs (224 atoms): 163 to 1,148 s each on 16 vCPUs (AMD EPYC, Intel Xeon).", "search of the dopant's sites with the learned potential PET-MAD (224 atoms): 839 s on 16 vCPUs (AMD EPYC).", "r²SCAN single point in our DFT code, 12 runs (2 to 224 atoms): 4 to 115 s each on 16 vCPUs (AMD EPYC).", "r²SCAN single point in our DFT code, 23 runs (224 to 448 atoms): 228 to 861 s each on 32 vCPUs (AMD EPYC).", "HSE06 single point in our DFT code, 10 runs (224 atoms): 135 to 322 s each on 32 vCPUs (AMD EPYC).", "HSE06 single point in our DFT code, 2 runs (2 to 8 atoms): 7 to 15 s each on 16 vCPUs (AMD EPYC).", "r²SCAN relaxation in our DFT code, 4 runs (448 atoms): 225 to 489 s each on 32 vCPUs (AMD EPYC).", "r²SCAN band edges of a bulk crystal in our DFT code, 4 runs (2 to 8 atoms): 4 to 18 s each on 16 vCPUs (AMD EPYC).", "HSE06 band edges of a bulk crystal in our DFT code, 2 runs (2 to 8 atoms): 6 to 24 s each on 16 vCPUs (AMD EPYC)."]}